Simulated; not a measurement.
{"formula": "TiSnO4", "space_group": "Cm", "property": "surface energy and band edges", "of": {"face": "(0 1 0)", "termination": "O, with TiSnO2 at 1.31 Å beneath it as cut"}, "method": {"name": "r²SCAN on a slab, with HSE06 for the band edges that are marked so", "program": "dft", "known_error": "In our tests on ten faces, ionisation energies were on average 0.4 eV off in HSE06 and 0.8 in r²SCAN, and up to 1.1 and 1.7 too low (MgO), and seven faces' affinities 0.3 and 0.4 eV off on average, and up to 0.9 and 1.2; the surface energy is untested."}, "notes": ["The band edges are the crystal's own, and leave out the face's states in the gap.", "The cut breaks 6.5 Ti–O (1.97 to 2.00 Å) and 3.2 Sn–O (2.03 Å) bonds per nm², for the two new faces together.", "The slab is bare and stoichiometric. A learned potential (PET-OMat) chose its cut and starting positions, from which r²SCAN relaxed it, with its middle held. A reconstruction may have been missed.", "The values leave out spin–orbit coupling.", "The remaining notes are on the crystal's structure and ground state.", "The gap in r²SCAN is typically 20 to 30% too narrow, by our tests."], "caution": "Some of these results are doubtful; see the notes after them.", "values": {"surface_energy_J_per_m2": 1.04, "ionisation_energy_eV": 7.89, "electron_affinity_eV": 5.46, "ionisation_energy_hse06_eV": 8.72, "electron_affinity_hse06_eV": 5.05, "gap_at_face_eV": 2.03, "filled_surface_states_above_valence_top_eV": 0.2, "empty_surface_states_below_conduction_bottom_eV": 0.2, "tensile_surface_stress_averaged_over_directions_N_per_m": 1.3, "outer_atoms_move_out_from_slab_middle_A": {"O": 0.03}}, "structure": {"cell": {"a": 9.078, "b": 6.603, "c": 7.346, "beta": 112.33}, "sites": [["Ti", "2a", 0, 0, 0], ["Ti", "2a", 0.02, 0, 0.5073], ["Ti", "2a", 0.3414, 0, 0.8175], ["Sn", "2a", 0.343, 0, 0.317], ["Sn", "2a", 0.6761, 0, 0.1499], ["Sn", "2a", 0.6811, 0, 0.6532], ["O", "2a", 0.1153, 0, 0.7772], ["O", "2a", 0.2446, 0, 0.5303], ["O", "2a", 0.4383, 0, 0.1052], ["O", "2a", 0.5667, 0, 0.8463], ["O", "2a", 0.7909, 0, 0.4534], ["O", "2a", 0.9136, 0, 0.1893], ["O", "4b", 0.0144, 0.297, 0.4802], ["O", "4b", 0.1692, 0.1922, 0.1442], ["O", "4b", 0.351, 0.3019, 0.829]], "relaxed_in": "r²SCAN", "starting_structure": "a calculated one from the Materials Project", "slab": {"atoms": 108, "thickness_A": 19.8, "surface_cell": {"a": 7.35, "b": 9.08, "gamma": 112.3}}}, "ground_state": {"method": "r²SCAN", "program": "dft", "energy_above_hull_meV_per_atom": 34, "magnetic_order": "none"}, "notes_on_the_results": {"notes": ["The surface energy isn't converged with thickness: a thinner slab gives 0.95 J/m².", "The surface stress isn't converged with thickness: a thinner slab gives 2.1 N/m.", "The remaining notes are on the crystal's structure and ground state.", "Another structure of this formula, one from the Materials Project in space group Cmmm, lies 9 meV per atom below the crystal."]}, "run_times": {"this_property": ["The learned potential PET-OMat, first guess at the structure, which DFT may not use (18 atoms): 8 s on 4 vCPUs (Intel Xeon).", "The learned potential PET-OMat, screening and relaxations of candidate slabs, 4 runs: from 87 s (at most 128 atoms, 1 face) to 9.2 min (at most 128 atoms, 14 faces) on 16 vCPUs, summing to 20 min.", "r²SCAN relaxation in a fixed cell, 2 runs (6 k-points, cell with vacuum): 41 s (72 atoms, 6 steps) and 92 s (108 atoms, 7 steps) on 16 vCPUs.", "r²SCAN single point, 11 runs: from 24 s (72 atoms, 4 k-points, cell with vacuum) to 9.4 min (90 atoms, 70 k-points, cell with vacuum) on 16 vCPUs, summing to 31 min.", "r²SCAN single point, 3 runs (18 atoms): from 21 s (96 k-points) to 27 s (72 k-points) on 4 vCPUs (AMD EPYC), summing to 70 s.", "r²SCAN single point with band energies (108 atoms, 9 k-points, bands at 17 k-points, cell with vacuum): 2.3 min on 16 vCPUs (AMD EPYC).", "r²SCAN single point with band energies, 2 runs (18 atoms, bands at 1 k-point): 13 s (45 k-points) and 14 s (48 k-points) on 4 vCPUs (AMD EPYC).", "HSE06 single point (18 atoms, 48 k-points): 20 s on 16 vCPUs (AMD EPYC).", "HSE06 single point (72 atoms, 4 k-points, cell with vacuum): 23 min on 16 vCPUs (AMD EPYC).", "Together these used 21 vCPU-hours.", "These runs were for 4 cuts of its faces together."]}}